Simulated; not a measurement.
{"formula": "BaSrBiFeO6", "space_group": "F-43m", "property": "band gap and magnetic moments under pressure", "method": {"name": "r²SCAN+U (U = 2.5 eV on Fe), from cells of slightly less and more volume with the shape and atoms relaxed, at 0 K", "program": "dft", "known_error": "In our tests of r²SCAN on nine mostly stiff crystals without moments, the gap's dE/d ln V was on average 1.0 eV from the measured one and its dE/dP 7 meV per GPa, though a soft crystal's error per GPa can be many times that, and those tests say nothing of a magnet's slopes."}, "notes": ["The slopes leave out spin–orbit coupling, which can change them.", "The remaining notes are on the crystal's structure and ground state.", "In our tests on oxides, the gap in r²SCAN with a U missed measured ones by 0.5 eV on average, and was about as often too wide as too narrow.", "r²SCAN+U can choose the wrong magnetic order, or give one to a crystal that really has none."], "caution": "Some of these results are doubtful; see the notes after them.", "structure": {"cell": {"a": 8.191}, "sites": [["Ba", "4a", 0, 0, 0], ["Sr", "4b", 0.5, 0.5, 0.5], ["Bi", "4c", 0.25, 0.25, 0.25], ["Fe", "4d", 0.75, 0.75, 0.75], ["O", "24g", 0.5055, 0.25, 0.25]], "relaxed_in": "r²SCAN+U (U = 2.5 eV on Fe)", "starting_structure": "a calculated one from the Materials Project"}, "values": {"gap_slope_with_pressure_meV_per_GPa": 25.8, "gap_slope_with_log_volume_eV": -3.74, "least_direct_gap_slope_with_log_volume_eV": -3.74, "log_moment_slope_with_log_volume": 0.02, "hydrostatic_bulk_modulus_GPa": 145}, "ground_state": {"method": "r²SCAN+U", "program": "dft", "energy_above_hull_meV_per_atom": 21, "band_gap_eV": 0.58, "band_gap_with_spin_orbit_eV": 0.61, "magnetic_order": "antiferromagnetic"}, "notes_on_the_results": {"notes": ["With 2% less and more volume (steps of 0.02 in ln V), and the shape and atoms relaxed, in the same magnetic order, the pressure changes by +3.03 and −2.76 GPa, which is a bulk modulus of 145 GPa.", "The r²SCAN+U gap changes by +74 meV when squeezed and by −75 meV when stretched, so dE/d ln V is −3.74 eV and dE/dP is 25.8 meV per GPa.", "The gap stays direct, so the least direct gap has nearly the same slope.", "The integral of the spin density's size, which is 0.47 μB per atom, changes by −0.05% when squeezed and by +0.05% when stretched, so d ln m/d ln V is 0.02.", "Its elastic constants didn't settle whether the structure is mechanically stable, and these results are for it with its symmetry kept.", "The remaining notes are on the crystal's structure and ground state.", "In its magnetic order, a distortion strains the crystal by up to 0.2%, which is averaged out in the structure that is given."]}, "run_times": {"this_property": ["r²SCAN+U relaxation in a fixed cell, 5 runs (20 atoms, 150 k-points, spin-polarised): from 21 s (1 step) to 45 s (3 steps) on 16 vCPUs (AMD EPYC), summing to 3.0 min.", "r²SCAN+U single point with band energies, 3 runs (20 atoms, 150 k-points, spin-polarised): from 20 s (bands at 16 k-points) to 28 s (bands at 15 k-points) on 16 vCPUs (AMD EPYC), summing to 72 s.", "Together these used 67 vCPU-minutes."]}}